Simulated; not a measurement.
{"material": "A free film of monoclinic (P2₁/c) Hf0.5Zr0.5O2 with (-111) faces, 6 layers of cations thick, at its crystal's own lattice, bare, doped with 1 × (1 Sr for Hf and 1 O vacancy) in the cell", "series": ["A free film of a compound in the phase monoclinic (P2₁/c) with (-111) faces, 6 layers of cations thick, at its crystal's own lattice, bare, doped with 1 × (1 Sr for the host's cation and 1 O vacancy) in the cell. What changes is the compound.", "A free film of monoclinic (P2₁/c) Hf0.5Zr0.5O2 with (-111) faces, 6 layers of cations thick, at its crystal's own lattice, bare, doped with 1 × (a dopant's neutral group) in the cell. What changes is the dopant.", "A free film of monoclinic (P2₁/c) Hf0.5Zr0.5O2 with (-111) faces, 6 layers of cations thick, at its crystal's own lattice, with both faces ended alike, doped with 1 × (1 Sr for Hf and 1 O vacancy) in the cell. What changes is the ending.", "A free film of Hf0.5Zr0.5O2, 6 layers of cations thick, with 4 in each, at its crystal's own lattice, doped with 1 × (1 Sr for Hf and 1 O vacancy) in the cell. What changes is the phase and its face."], "method": "Plane-wave PAW DFT in VASP 6.6.1, with static nuclei and a 600 eV cutoff, on a neutral periodic film of Zr12Hf11SrO47 with 14 Å of vacuum and a dipole correction. It was cut from the crystal's r²SCAN+rVV10 structure (indexed on a cell of 5.107, 5.209 and 5.268 Å at 90.0°, 99.2° and 90.0°), with a face of 6.726 × 7.295 Å at 63.6°. Hf and Zr fill alternate planes, which cross the film. Energies are on a 1×2 k-mesh that is shifted off Γ. Levels are on a 2×2 one with Γ, which can miss a band's edge, and so are HSE06's energies, as differences from r²SCAN+rVV10's. One-shot HSE06 is HSE06's energy and levels on r²SCAN+rVV10's orbitals, without self-consistency. There is no vibrational energy, substrate or electrode. The cell has 24 cation sites, 4 in each layer, so the dopants aren't dilute. At each depth the learned potential PET-MAD, with an electrostatic term of ours, searched their sites and surroundings, from the undoped film's r²SCAN+rVV10 structure. The dopants stay in the named layers of cations, or for an anion beside them, and anything that only balances their charge may lie about a layer further. The middle is only 2 layers under a face's, so it isn't the bulk. It is both central layers, which dopants may share, so the sign of the vacuum's step there can depend on which the search took. A dopant may also take a Zr's place, and that Zr then takes a nearby Hf's in its layer. r²SCAN+rVV10 relaxed the lowest few, with every atom free and steps from PET-MAD, and the other functionals' values are single points on the lowest that keeps the phase, or failing that the lowest. For the solution energy the undoped film takes up 1 cation of rock-salt SrO and gives off 1 cation of monoclinic HfO2. By our own mark, a doped film keeps its phase if the bonds of the half of its cations that lie furthest from the dopants are, as vectors, within 0.16 Å of the undoped film's on average.", "known_errors": ["r²SCAN+rVV10's segregation energies, against 4 estimated from annealed surfaces (Y in ZrO2 and Al2O3, Ca in MgO and Mg in Al2O3): 143% off on average (our mark is 50%), and 3 are too large in size; 4 of 4 have the right sign. This missed our marks. Their trends across dopants, and the solution energies, are unchecked.", "The crystals' ionisation energies in HSE06, one-shot or self-consistent, against 9 from photoemission on oxides and GaN: 7% off on average (our mark is 10%), and 3 are too large in size; the changes between them are 71% off (mark 50%), and 24 of 27 go the right way. This missed our marks.", "A search with twice the effort, from another seed, found a lower form, by over 0.05 eV a cell, in 3 of 35 of the dopants' depths that keep their phase. The largest gain was 1.05 eV a cell, or 70% of their mean solution energy.", "In PBEsol, Quantum ESPRESSO's energies for each area differ from VASP's by 1.1% on average, in 82 of our bare films.", "On average over the 306 of our bare Hf0.5Zr0.5O2 films that had both, one-shot HSE06 differs from self-consistent HSE06 by 0.2% in the energy for each area, +0.05 eV (+0.6%) in the ionisation energy and +0.13 eV (+2.4%) in the gap.", "A dopant's own empty level may be further off. One-shot gaps are wider than self-consistent ones by 10% in TiO2, 32% in CeO2, and within 5% of them in our other compounds that had both.", "A doped film often has several nearly tied forms, and which is lowest can change the vacuum's step by 1 eV, or as much as its whole size."], "doubts": ["Some of these results are doubtful; see the notes after them."], "thickness_at_the_crystal's_density_nm": 1.89, "segregation_energy_eV_per_Sr": {"about": "The film's energy with the dopants there, over that with them in its middle.", "in the top layer": {"r²SCAN+rVV10": -2.581, "r²SCAN": -2.503, "PBEsol": -2.426, "LDA": -2.542, "one-shot HSE06": -2.491, "methods_agree_on_the_sign": "yes"}, "in the second layer": {"r²SCAN+rVV10": -0.794, "r²SCAN": -0.71, "PBEsol": -0.75, "LDA": -0.926, "one-shot HSE06": -0.688, "methods_agree_on_the_sign": "yes"}}, "about_the_edges": "Against the vacuum beside each face. The film's own edges are its last filled and first empty levels, wherever in the film they lie.", "the_undoped_film's_own_edges_eV": {"r²SCAN+rVV10": {"top": {"ionisation_energy": 6.82, "electron_affinity": 2.87}, "bottom": {"ionisation_energy": 6.84, "electron_affinity": 2.89}, "gap": 3.95}, "one-shot HSE06": {"top": {"ionisation_energy": 7.57, "electron_affinity": 2.43}, "bottom": {"ionisation_energy": 7.59, "electron_affinity": 2.44}, "gap": 5.15}}, "about_the_sites": "Coordinations are Hoppe's effective ones, with their weighted bond lengths, and charges are Bader's. A vacancy's place is the undoped film's O site that is left over when the others are paired with the doped film's anions. Those often move so that two or more sites share the vacancy, and another of them, a few Å away, could then as well have been given.", "with_the_dopants": {"in the top layer": {"search": "PET-MAD relaxed 574 starts, of which 0 left the phase, and r²SCAN+rVV10 relaxed 1. Of PET-MAD's starts, 2 came from the forms that like dopants or hosts take.", "r²SCAN+rVV10_change_in_the_bonds_far_from_them_A": 0.0, "that_change_in_each_layer_from_the_top_A": [0.48, 0.08, 0.02, 0.01, 0.0, 0.0], "solution_energy_eV_per_Sr": {"r²SCAN+rVV10": -0.908, "r²SCAN": -0.892, "PBEsol": -0.899, "LDA": -0.965, "one-shot HSE06": -0.935, "methods_agree_on_the_sign": "yes"}, "change_from_the_undoped_film_in_the_top's_vacuum_over_the_bottom's_eV": {"r²SCAN+rVV10": -1.29, "r²SCAN": -1.29, "PBEsol": -1.25, "LDA": -1.26}, "the_film's_own_edges_eV": {"r²SCAN+rVV10": {"top": {"ionisation_energy": 5.53, "electron_affinity": 1.59}, "bottom": {"ionisation_energy": 6.84, "electron_affinity": 2.89}, "gap": 3.94}, "one-shot HSE06": {"top": {"ionisation_energy": 6.29, "electron_affinity": 1.14}, "bottom": {"ionisation_energy": 7.59, "electron_affinity": 2.44}, "gap": 5.14}}, "r²SCAN+rVV10_sites": [{"what": "Sr", "depth_under_the_top_layer_A": -0.64, "coordination": 5.0, "bond_A": 2.433, "bader_charge_e": 1.64}, {"what": "O vacancy", "depth_under_the_top_layer_A": -1.18, "distances_to_those_before_A": [1.92]}]}, "in the second layer": {"search": "PET-MAD relaxed 609 starts, of which 1 left the phase, and r²SCAN+rVV10 relaxed 4. Of PET-MAD's starts, 10 came from the forms that like dopants or hosts take. The others ended +0.50, +0.52 and +0.54 eV from this one.", "r²SCAN+rVV10_change_in_the_bonds_far_from_them_A": 0.01, "that_change_in_each_layer_from_the_top_A": [0.81, 0.44, 0.09, 0.03, 0.01, 0.01], "solution_energy_eV_per_Sr": {"r²SCAN+rVV10": 0.878, "r²SCAN": 0.901, "PBEsol": 0.776, "LDA": 0.65, "one-shot HSE06": 0.867, "methods_agree_on_the_sign": "yes"}, "change_from_the_undoped_film_in_the_top's_vacuum_over_the_bottom's_eV": {"r²SCAN+rVV10": -0.62, "r²SCAN": -0.62, "PBEsol": -0.59, "LDA": -0.59}, "the_film's_own_edges_eV": {"r²SCAN+rVV10": {"top": {"ionisation_energy": 6.2, "electron_affinity": 2.53}, "bottom": {"ionisation_energy": 6.83, "electron_affinity": 3.16}, "gap": 3.67}, "one-shot HSE06": {"top": {"ionisation_energy": 6.95, "electron_affinity": 2.05}, "bottom": {"ionisation_energy": 7.58, "electron_affinity": 2.69}, "gap": 4.9}}, "r²SCAN+rVV10_sites": [{"what": "Sr", "depth_under_the_top_layer_A": 2.99, "coordination": 6.9, "bond_A": 2.428, "bader_charge_e": 1.59}, {"what": "O vacancy", "depth_under_the_top_layer_A": -0.4, "distances_to_those_before_A": [4.93]}]}, "in the middle": {"search": "PET-MAD relaxed 593 starts, of which 7 left the phase, and r²SCAN+rVV10 relaxed 3. Of PET-MAD's starts, 6 came from the forms that like dopants or hosts take. The others ended +0.00 and +0.15 eV from this one.", "r²SCAN+rVV10_change_in_the_bonds_far_from_them_A": 0.05, "that_change_in_each_layer_from_the_top_A": [0.13, 0.18, 0.55, 0.12, 0.02, 0.01], "solution_energy_eV_per_Sr": {"r²SCAN+rVV10": 1.673, "r²SCAN": 1.611, "PBEsol": 1.527, "LDA": 1.577, "one-shot HSE06": 1.555, "methods_agree_on_the_sign": "yes"}, "change_from_the_undoped_film_in_the_top's_vacuum_over_the_bottom's_eV": {"r²SCAN+rVV10": -0.1, "r²SCAN": -0.1, "PBEsol": -0.08, "LDA": -0.09}, "the_film's_own_edges_eV": {"r²SCAN+rVV10": {"top": {"ionisation_energy": 6.73, "electron_affinity": 3.18}, "bottom": {"ionisation_energy": 6.84, "electron_affinity": 3.29}, "gap": 3.55}, "one-shot HSE06": {"top": {"ionisation_energy": 7.48, "electron_affinity": 2.74}, "bottom": {"ionisation_energy": 7.6, "electron_affinity": 2.85}, "gap": 4.74}}, "r²SCAN+rVV10_sites": [{"what": "Sr", "depth_under_the_top_layer_A": 6.47, "coordination": 6.3, "bond_A": 2.439, "bader_charge_e": 1.6}, {"what": "O vacancy", "depth_under_the_top_layer_A": 6.14, "distances_to_those_before_A": [1.65]}]}}, "r²SCAN+rVV10_structure_with_the_dopants_in_the_top_layer": {"cell_A": [[6.726, 0.0, 0.0], [3.239, 6.537, 0.0], [0.0, 0.0, 31.9]], "fractional_positions": {"O": "0.3867 0.4523 0.7805; 0.8007 0.0011 0.7802; 0.0669 0.1890 0.7709; 0.7892 0.5574 0.7636; 0.4819 0.1690 0.7276; 0.0436 0.6856 0.7233; 0.4392 0.8063 0.7148; 0.7838 0.2454 0.6952; 0.1442 0.3524 0.6813; 0.7139 0.8839 0.6714; 0.3907 0.5233 0.6584; 0.1164 0.9018 0.6487; 0.7927 0.5498 0.6328; 0.3530 0.0736 0.6270; 0.7156 0.1904 0.6149; 0.0938 0.5970 0.5927; 0.4524 0.7232 0.5818; 0.0091 0.2477 0.5756; 0.6960 0.8932 0.5612; 0.4192 0.2680 0.5477; 0.0968 0.9183 0.5337; 0.6602 0.4398 0.5276; 0.0129 0.5627 0.5154; 0.3994 0.9629 0.4946; 0.7572 0.0897 0.4831; 0.3135 0.6150 0.4763; 0.9999 0.2601 0.4623; 0.7228 0.6343 0.4480; 0.4015 0.2849 0.4352; 0.9636 0.8073 0.4288; 0.3180 0.9307 0.4166; 0.7014 0.3311 0.3955; 0.0641 0.4549 0.3844; 0.6168 0.9835 0.3774; 0.3073 0.6255 0.3641; 0.0278 0.0031 0.3495; 0.7100 0.6525 0.3362; 0.2678 0.1764 0.3294; 0.6235 0.2879 0.3172; 0.0168 0.6936 0.2974; 0.3685 0.8290 0.2866; 0.9204 0.3549 0.2803; 0.6025 0.9958 0.2569; 0.3344 0.3564 0.2463; 0.0263 0.0292 0.2366; 0.5668 0.5387 0.2334; 0.9420 0.6684 0.2195", "Sr": "0.2104 0.8269 0.7745", "Zr": "0.7158 0.2901 0.7578; 0.7103 0.8398 0.7377; 0.0371 0.6613 0.6551; 0.9899 0.2122 0.6431; 0.3383 0.0299 0.5573; 0.2974 0.5808 0.5436; 0.6426 0.3973 0.4584; 0.6003 0.9469 0.4449; 0.9471 0.7659 0.3595; 0.9037 0.3180 0.3464; 0.2451 0.1329 0.2642; 0.1967 0.6830 0.2465", "Hf": "0.1655 0.3847 0.7473; 0.5072 0.2155 0.6636; 0.4683 0.7659 0.6526; 0.8113 0.5834 0.5655; 0.7724 0.1327 0.5518; 0.1177 0.9501 0.4663; 0.0757 0.5005 0.4532; 0.4211 0.3169 0.3682; 0.3846 0.8626 0.3535; 0.7329 0.6824 0.2649; 0.6855 0.2409 0.2559"}}, "notes_on_the_results": {"doubts": ["With the dopants in the second layer, the O vacancy has ended at or partly at the top face, so the values there include its own segregation."]}, "run_times": ["a crystal's r²SCAN+rVV10 relaxation in VASP, with steps from PET-MAD, 2 runs (12 atoms): 255 to 473 s each on 16 vCPUs (AMD EPYC).", "a search of the faces with the learned potential PET-MAD, 2 runs (72 atoms): 281 to 416 s each on 16 vCPUs (AMD EPYC, Intel Xeon).", "a film's r²SCAN+rVV10 relaxation in VASP, with steps from PET-MAD, 9 runs (71 to 72 atoms): 755 to 2,155 s each on 16 vCPUs (AMD EPYC, Intel Xeon).", "a search of the dopants' sites with the learned potential PET-MAD, 12 runs (71 atoms): 171 to 375 s each on 32 vCPUs (AMD EPYC, Intel Xeon).", "a search of the dopants' sites with the learned potential PET-MAD, 5 runs (71 atoms): 82 to 116 s each on 8 vCPUs (AMD EPYC, Intel Xeon).", "a film's single points in VASP, in r²SCAN+rVV10, r²SCAN, PBEsol and the LDA, with Bader's charges by critic2, 4 runs (71 to 72 atoms): 1,461 to 2,054 s each on 16 vCPUs (AMD EPYC, Intel Xeon).", "a film's one-shot HSE06 single point in VASP, after one in r²SCAN+rVV10, 4 runs (71 to 72 atoms): 952 to 1,793 s each on 32 vCPUs (AMD EPYC).", "a crystal's single points in VASP, in r²SCAN+rVV10, r²SCAN, PBEsol and the LDA, with Bader's charges by critic2, 2 runs (2 to 12 atoms): 99 to 233 s each on 8 vCPUs (AMD EPYC).", "a crystal's one-shot HSE06 single point in VASP, after one in r²SCAN+rVV10, 3 runs (2 to 12 atoms): 41 to 269 s each on 8 vCPUs (AMD EPYC).", "a crystal's r²SCAN+rVV10 relaxation in VASP, with steps from PET-MAD (2 atoms): 77 s on 8 vCPUs (AMD EPYC).", "a crystal's single points in VASP, in r²SCAN+rVV10, r²SCAN, PBEsol and the LDA, with Bader's charges by critic2 (12 atoms): 176 s on 16 vCPUs (AMD EPYC)."]}